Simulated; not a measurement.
{"formula": "TiPH", "space_group": "P-6m2", "property": "orbital make-up of the electronic states", "method": {"name": "r²SCAN, with Löwdin's projections of the states", "program": "our DFT code", "known_error": "In our tests on 61 crystals, our DFT code and VASP agreed within 0.05 eV on a centre and 1 point on a share nine times in ten, but another choice of orbitals often changes a share by 10 to 60% of itself, and typically moves a centre by 0.1 eV, or by 0.3 for an early metal's d and 0.7 for a metal's p."}, "notes": ["Our DFT code projects the states on free atoms' orbitals, made orthogonal by Löwdin's method, and our own script averages over energy, so counts and shares are approximate.", "A shell's centre is the mean energy of the middle 80% of its filled states, over all its element's atoms, and its marks are the means around their 10% and 90% points. Its count includes its share of the bonds, so a formally empty shell has one too.", "Energies are from the Fermi level, and states are counted down to −12 eV, or −17 for Ti 3d and P 3p. A shell may have gaps between its marks, so its centre is a mean and needn't be a level. Weight in a distant band can pull a mark far out, and the centre too.", "Densities of states are of both spins, and are converged to about 5%, except beside narrow peaks and in dips. Those at the Fermi level are averaged over about 0.1 eV, so beside a steep edge they take in its tail.", "The rest of the states lies in shells that aren't named, such as most elements' outer s, or in no orbital, as between the atoms. Most metals' empty p shells aren't projected on, so their neighbours' counts and shares take in part of that weight."], "structure": {"cell": {"a": 3.34, "c": 3.309}, "sites": [["Ti", "1a", 0, 0, 0], ["P", "1d", "1/3", "2/3", 0.5], ["H", "1e", "2/3", "1/3", 0]], "relaxed_in": "r²SCAN", "starting_structure": "a calculated one from the Alexandria database"}, "values": {"filled_shells": {"Ti 3d": {"electrons_per_atom": 3.0, "centre_eV": -3.01, "lower_mark_eV": -7.3, "upper_mark_eV": -1.1}, "P 3p": {"electrons_per_atom": 3.7, "centre_eV": -3.28, "lower_mark_eV": -6.7, "upper_mark_eV": -1.2}, "H 1s": {"electrons_per_atom": 1.1, "centre_eV": -5.62, "lower_mark_eV": -8.0, "upper_mark_eV": -2.7}}, "states_at_the_fermi_level_per_eV_per_atom": 0.042, "mean_states_per_eV_per_atom_in_ranges_from_the_fermi_level": {"−1.5 to 0 eV": 0.27, "−0.3 to 0 eV": 0.029, "0 to 0.3 eV": 0.073, "0 to 1.5 eV": 0.31}, "shares_at_the_fermi_level_percent": {"Ti 3d": 87, "P 3p": 8, "H 1s": 2, "the rest": 3}, "states_at_the_fermi_level_per_eV_per_atom_of_its_element": {"Ti 3d": 0.11, "P 3p": 0.01, "H 1s": 0.002}}, "ground_state": {"method": "r²SCAN", "program": "our DFT code", "energy_above_hull_meV_per_atom": 0, "magnetic_order": "none"}, "notes_on_the_results": {"notes": ["Within 1.5 eV of the Fermi level the density of states, per eV and atom and averaged over about 0.1 eV, is highest (0.54) at the lower end of that range. Within 1.5 eV of the Fermi level it is lowest (0.026) at −0.10 eV."]}, "run_times": {"this_property": ["Our DFT code, r²SCAN single point with density of states (3 atoms, 1,584 k-points, 10,580-point k-mesh for the density of states): 17 s on 4 vCPUs (Intel Xeon)."]}}